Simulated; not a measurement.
{"formula": "BaSr3Pd2O4F4", "space_group": "P4mm", "property": "electric field gradients and quadrupole couplings", "method": {"name": "r²SCAN", "program": "dft", "known_error": "In our tests on 74 crystals, none a known magnet or with a U, 83 quadrupole couplings lay typically 10% from the measured ones, but small ones can be far off, and in four salts with nearly degenerate d orbitals Fe's Mössbauer splittings were mostly 1.6 to 3 times too large."}, "notes": ["The gradients are for atoms at rest. Vzz is the tensor's principal value of largest size. A coupling is the size of eQVzz/h, for the isotope's tabulated quadrupole moment Q (Stone, IAEA, INDC(NDS)-0833, 2021). A site's number counts its element's sites in the structure's order.", "The gradients are those of the magnetic state, whose order, uneven filling of the orbitals or slight distortion can give a site a gradient or an asymmetry that the structure's symmetry forbids. Where it makes a site's atoms differ, the largest is given. An NQR line leaves out the hyperfine field of that order, which would split it.", "The remaining notes are on the crystal's structure and ground state.", "Without a U, r²SCAN can turn an insulating oxide or halide with moments into a metal.", "r²SCAN can give a metal moments that are too large, or that the real one lacks, and can choose the wrong order."], "caution": "Some of these results are doubtful; see the notes after them.", "structure": {"cell": {"a": 4.071, "c": 13.107}, "sites": [["Ba", "1a", 0, 0, 0], ["Sr", "1a", 0, 0, 0.2789], ["Sr", "1b", 0.5, 0.5, 0.4983], ["Sr", "1b", 0.5, 0.5, 0.7647], ["Pd", "1a", 0, 0, 0.6264], ["Pd", "1b", 0.5, 0.5, 0.1349], ["O", "2c", 0.5, 0, 0.1524], ["O", "2c", 0.5, 0, 0.6334], ["F", "2c", 0.5, 0, 0.3903], ["F", "2c", 0.5, 0, 0.8739]], "relaxed_in": "r²SCAN", "starting_structure": "a calculated one from the Alexandria database"}, "values": {"sites": {"Ba": {"Vzz_1e21_V_per_m2": -11.8, "asymmetry": 0.0, "isotope": "137Ba", "quadrupole_coupling_size_MHz": 67.2, "highest_NQR_line_MHz": 33.6}, "Sr1": {"Vzz_1e21_V_per_m2": -1.96, "asymmetry": 0.0, "isotope": "87Sr", "quadrupole_coupling_size_MHz": 14.5, "highest_NQR_line_MHz": 2.41}, "Sr2": {"Vzz_1e21_V_per_m2": -1.17, "asymmetry": 0.0, "isotope": "87Sr", "quadrupole_coupling_size_MHz": 8.63, "highest_NQR_line_MHz": 1.44}, "Sr3": {"Vzz_1e21_V_per_m2": -1.42, "asymmetry": 0.0, "isotope": "87Sr", "quadrupole_coupling_size_MHz": 10.5, "highest_NQR_line_MHz": 1.75}, "Pd1": {"Vzz_1e21_V_per_m2": null}, "Pd2": {"Vzz_1e21_V_per_m2": null}, "O1": {"Vzz_1e21_V_per_m2": 15.9, "asymmetry": 0.31, "Vzz_axis": "at right angles to c (towards a neighbouring Pd)", "isotope": "17O", "quadrupole_coupling_size_MHz": 9.83, "highest_NQR_line_MHz": 2.9}, "O2": {"Vzz_1e21_V_per_m2": 15.6, "asymmetry": 0.25, "Vzz_axis": "at right angles to c (towards a neighbouring Pd)", "isotope": "17O", "quadrupole_coupling_size_MHz": 9.69, "highest_NQR_line_MHz": 2.87}, "F1": {"Vzz_1e21_V_per_m2": 0.57, "asymmetry": 0.46}, "F2": {"Vzz_1e21_V_per_m2": 1.18, "asymmetry": 0.98}}}, "ground_state": {"method": "r²SCAN", "program": "dft", "energy_above_hull_meV_per_atom": 63, "magnetic_order": "ferromagnetic", "kind_of_order_is_decided_in_this_method": false}, "notes_on_the_results": {"notes": ["In 10²¹ V/m², Vzz comes out as −9.14 (asymmetry 0.00) at Pd1 and −8.45 (asymmetry 0.00) at Pd2. That isn't given as a value, since it's what is left of large parts that cancel, on which our codes have disagreed.", "By Löwdin's projections, O1's p orbital along the axis of Vzz holds 1.41 electrons, and the two across it 1.78 each on average; O2's p orbital along the axis of Vzz holds 1.42 electrons, and the two across it 1.78 each on average. These counts move charge from anions to cations, so they compare only between sites with like neighbours, and to about 0.03 electron. In our tests such counts followed large changes of a gradient, but not always those of about 10%.", "At Ba, Sr1, Sr2, Sr3, F1 and F2, a coarser mesh of k-points may change the gradient by up to a quarter, or by 0.04 × 10²¹ V/m² where it is small.", "Where the asymmetry is near 1, Vzz's sign and axis say little.", "The remaining notes are on the crystal's structure and ground state.", "The magnetic order is undecided, since the lowest states are too close to rank with confidence."]}, "run_times": {"this_property": ["r²SCAN single point with electric field gradients, 2 runs (14 atoms, spin-polarised): 53 s (392 k-points) and 64 s (864 k-points) on 16 vCPUs (AMD EPYC).", "r²SCAN single point (14 atoms, 392 k-points, spin-polarised): 60 s on 16 vCPUs (AMD EPYC).", "Together these used 47 vCPU-minutes."]}}